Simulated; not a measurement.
{"formula": "Mg2Zr2Ir3", "space_group": "R-3m", "property": "Mössbauer parameters", "of": {"nucleus": "193Ir"}, "method": {"name": "r²SCAN", "program": "dft", "known_error": "These runs use's own PAW data, which differ from the ground state's."}, "notes": ["Spin–orbit coupling is left out, which can move the gradients at and beside Ir. In our tests it moved some heavy elements' by next to nothing, and Bi's in Bi₂Se₃ by over half."], "values": {"sites": {"Ir1": {"isomer_shift_mm_per_s": 0.6, "quadrupole_splitting_mm_per_s": -1.16, "Vzz_1e21_V_per_m2": -7.51, "asymmetry": 0, "Vzz_axis": "along c (towards a neighbouring Mg)"}, "Ir2": {"isomer_shift_mm_per_s": 1.56, "quadrupole_splitting_mm_per_s": 1.72, "Vzz_1e21_V_per_m2": 11.2, "asymmetry": 0, "Vzz_axis": "along c (along its bonds to Mg and Zr)"}}, "mean_isomer_shift_mm_per_s": 1.24}, "structure": {"cell": {"a": 4.581, "c": 21.319}, "sites": [["Mg", "6c", 0, 0, 0.1316], ["Zr", "6c", 0, 0, 0.3839], ["Ir", "3a", 0, 0, 0], ["Ir", "6c", 0, 0, 0.2576]], "relaxed_in": "r²SCAN", "starting_structure": "a calculated one from the Alexandria database"}, "ground_state": {"method": "r²SCAN", "program": "dft", "energy_above_hull_meV_per_atom": 51, "magnetic_order": "none"}, "notes_on_the_results": {"notes": ["The parameters are for atoms at rest. Velocities are for the γ ray of 73 keV. The splitting has the sign of eQVzz, for the ground level's tabulated quadrupole moment Q of +751 mb (Stone, IAEA, INDC(NDS)-0833, 2021). A site's number counts its element's sites in the structure's order.", "By Löwdin's projections in the DFT code, Ir1's d orbitals hold 8.16 electrons, and dxy + dx²−y² − (dxz + dyz)/2 − dz² is −0.13, with z along the axis of Vzz; Ir2's d orbitals hold 8.30 electrons, and dxy + dx²−y² − (dxz + dyz)/2 − dz² is −0.02, with z along the axis of Vzz. These counts move charge from anions to cations, so they compare only between sites with like neighbours, and to about 0.03 electron. A positive imbalance makes Vzz more positive, but uneven p orbitals, which aren't counted, often outweigh it.", "The isomer shift is against Ir metal, from the density at the nucleus by a straight line that is fitted to the measured shifts of 7 sites. So few sites make the known error itself unsure, and five of them are complex ions, which we calculated in salts of our own choice."]}, "run_times": {"this_property": ["r²SCAN single point with electric field gradients (7 atoms, 4,000 k-points): 2.4 min on 4 vCPUs (Intel Xeon).", "r²SCAN single point with electric field gradients on a coarser k-mesh as a check (7 atoms, 1,372 k-points): 77 s on 4 vCPUs (Intel Xeon).", "r²SCAN single point (7 atoms, 864 k-points): 9 s on 4 vCPUs (AMD EPYC).", "Together these used 15 vCPU-minutes."]}}